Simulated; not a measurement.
{"formula": "Eu5Bi3", "space_group": "P6_3/mcm", "property": "electric field gradients and quadrupole couplings", "method": {"name": "r²SCAN+rVV10", "program": "dft", "known_error": "In our tests on 74 crystals, none a known magnet or with a U, 83 quadrupole couplings lay typically 10% from the measured ones, but small ones can be far off, and in four salts with nearly degenerate d orbitals Fe's Mössbauer splittings were mostly 1.6 to 3 times too large."}, "notes": ["The gradients are for atoms at rest. Vzz is the tensor's principal value of largest size. A coupling is the size of eQVzz/h, for the isotope's tabulated quadrupole moment Q (Stone, IAEA, INDC(NDS)-0833, 2021, and for Bi arXiv:2503.19488). A site's number counts its element's sites in the structure's order. The gradients are calculated with harder PAW data than usual, which can change the gradients at elements other than Bi by about a tenth.", "Spin–orbit coupling is left out, which can move the gradients at and beside Eu and Bi. In our tests it moved some heavy elements' by next to nothing, and Bi's in Bi₂Se₃ by over half.", "We haven't compared a gradient at Eu with measurement, so the known error doesn't cover it.", "The gradients are those of the magnetic state, whose order, uneven filling of the orbitals or slight distortion can give a site a gradient or an asymmetry that the structure's symmetry forbids. Where it makes a site's atoms differ, the largest is given. An NQR line leaves out the hyperfine field of that order, which would split it.", "The remaining notes are on the crystal's structure and ground state.", "A real form can lie above another if it is made at high pressure or temperature. DFT can also misrank two forms, as r²SCAN puts rutile above anatase, and hcp Co above bcc.", "r²SCAN can make the volume of a compound of divalent Eu 5% too small."], "caution": "The crystal's structure or ground state is in some doubt; see the notes after the results.", "structure": {"cell": {"a": 9.502, "c": 7.059}, "sites": [["Eu", "4d", "1/3", "2/3", 0], ["Eu", "6g", 0.2528, 0, 0.25], ["Bi", "6g", 0.6117, 0, 0.25]], "relaxed_in": "r²SCAN+rVV10", "starting_structure": "a measured one from the Crystallography Open Database"}, "values": {"sites": {"Eu1": {"Vzz_1e21_V_per_m2": 4.72, "asymmetry": 0.0, "isotope": "151Eu", "quadrupole_coupling_size_MHz": 103, "highest_NQR_line_MHz": 30.9}, "Eu2": {"Vzz_1e21_V_per_m2": -9.53, "asymmetry": 0.05, "isotope": "151Eu", "quadrupole_coupling_size_MHz": 208, "highest_NQR_line_MHz": 62.4}, "Bi": {"Vzz_1e21_V_per_m2": 16.7, "asymmetry": 0.26, "Vzz_axis": "along c", "isotope": "209Bi", "quadrupole_coupling_size_MHz": 171, "highest_NQR_line_MHz": 28.3}}}, "ground_state": {"method": "r²SCAN+rVV10", "program": "dft", "energy_above_hull_meV_per_atom": 10, "magnetic_order": "ferromagnetic"}, "notes_on_the_results": {"notes": ["By Löwdin's projections, Bi's p orbital along the axis of Vzz holds 1.24 electrons, and the two across it 1.28 each on average. These counts move charge from anions to cations, so they compare only between sites with like neighbours, and to about 0.03 electron. In our tests an imbalance of under 0.2 electron followed the gradient poorly.", "At Eu1 and Eu2, a coarser mesh of k-points may change the gradient by up to a quarter, or by 0.04 × 10²¹ V/m² where it is small.", "The remaining notes are on the crystal's structure and ground state.", "The crystal lies 10 meV per atom above another structure of this formula, one built by analogy with a form of Ca₅Bi₃, in space group Pnma.", "r²SCAN puts europium's filled 4f states too high, which often closes a gap, and then makes its magnetic order unreliable. In that functional the crystal's electrons nearly fill whole bands, so the real one may well be a semiconductor.", "Spin–orbit coupling takes the ground state's density of states at the Fermi level from 0.28 to 1.39 per eV per atom. So large a change may come from a sharp peak, and is then unreliable.", "r²SCAN+rVV10 can choose the wrong magnetic order in a metal."]}, "run_times": {"this_property": ["r²SCAN+rVV10 single point with electric field gradients, 2 runs (16 atoms, spin-polarised, 800 eV cutoff): 4.0 min (189 k-points) and 11 min (441 k-points) on 16 vCPUs (AMD EPYC).", "r²SCAN+rVV10 single point (16 atoms, 189 k-points, spin-polarised): 99 s on 16 vCPUs (AMD EPYC).", "Together these used 4.3 vCPU-hours."]}}